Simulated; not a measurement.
{"formula": "RbNd2CuS4", "space_group": "Cmcm", "property": "relaxed structure and formation energy", "method": {"name": "r²SCAN", "program": "our DFT code", "known_error": "On compounds of trivalent lanthanides with 4f in the core in our tests, it missed measured volumes by 1.5% and five formation enthalpies by 0.1 eV per atom on average. Its competing phases and elements may have used one too. Put on one zero, their energies agreed within 0.13 meV per atom in nine of ten, but about one magnetic run in fifty ended in another state."}, "notes": ["A learned potential took the relaxation's first steps, and DFT finished it. No distortion of lower symmetry was looked for, except any that an order of spins or orbitals brings, so the crystal may be unstable against one.", "The hull is built from a list of measured and predicted phases of these elements, in the same method. Most of those were relaxed by a learned potential and then loosely by DFT, which in a few left the potential's cell as it was.", "A label such as S1 counts that element's sites, in the structure's order.", "The formation energy is relative to bcc Rb, double hcp Nd, fcc Cu and orthorhombic S₈.", "Our list of phases has no other structure of this formula, so none was compared.", "Nd is calculated as trivalent, with its 4f electrons held in the core, so their moment and levels are left out. Its PAW file is pslibrary's, regenerated with an added f projector that was set by agreement with VASP.", "Holding 4f in the core leaves false steps in formation energy from one lanthanide to the next. The energy above the hull mostly cancels these steps. A frozen 4f shell overstates the lanthanides' contraction. In our r²SCAN tests against measured cells, insulators' volumes were typically 2% too large with Pr or Nd and 1 to 2% too small with Dy to Tm, against 0.5% too large with Y, La or Lu.", "r²SCAN puts Cu's and Ag's filled d levels too high, so such a compound's gap is typically 0.6 to 1.1 eV too narrow, and can close."], "values": {"formation_energy_eV_per_atom": -1.887, "energy_above_hull_meV_per_atom": 0, "band_gap_eV": 1.08, "gap_is_direct": false, "least_direct_gap_eV": 1.18, "density_g_per_cm3": 4.64, "volume_Å3_per_atom": 25.33, "magnetic_order_without_4f_moments": "none", "dimensions_of_bonding": 3, "is_polar": false, "nearest_neighbours_Å": {"Cu–S": 2.34, "Nd–S": 2.78, "Rb–S": 3.28}, "neighbours": {"Rb": "8 S (2 at 3.28, 4 at 3.38 and 2 at 3.81 Å) and 3 Cu (1 at 3.82 and 2 at 3.83 Å) [1 more S at 4.49 Å]", "Nd": "6 S at 2.78 to 2.92 Å and 2 Cu at 3.38 Å [NdS₆ octahedron, angles 84 to 95°]", "Cu": "4 S (2 at 2.34 and 2 at 2.40 Å) and 4 Nd at 3.38 Å [CuS₄ tetrahedron, angles 107 to 117°]", "S1": "4 Nd at 2.92 Å and 2 Rb at 3.81 Å", "S2": "2 Cu at 2.40 Å (117° apart), 2 Nd at 2.78 Å and 2 Rb at 3.28 Å", "S3": "1 Cu at 2.34 Å, 3 Nd (2 at 2.81 and 1 at 2.87 Å) and 2 Rb at 3.38 Å"}, "lowest_mixture_of_other_formulas": [{"formula": "NdCuS2", "space_group": "P2_1/c", "share_of_atoms": 0.5, "formation_energy_eV_per_atom": -1.612, "structure_is_from": "the Materials Project"}, {"formula": "RbNdS2", "space_group": "R-3m", "share_of_atoms": 0.5, "formation_energy_eV_per_atom": -2.119, "structure_is_from": "the Materials Project"}], "energy_above_that_mixture_meV_per_atom": -22}, "measured": ["Measured at an unlisted temperature: a = 4.076 Å, b = 13.954 Å and c = 13.964 Å (Huang and Ibers, Journal of Solid State Chemistry 158, 299, 2001; COD 1526383). The relaxed volume is 2.0% larger. In the measured cell, the relaxed fractional coordinates put every atom within 0.03 Å of its measured place.", "Measured: volume 24.82 Å³/atom (diffraction)."], "structure": {"cell": {"a": 4.088, "b": 14.112, "c": 14.05}, "sites": [["Rb", "4c", 0, 0.1054, 0.25], ["Nd", "8f", 0, 0.3653, 0.0612], ["Cu", "4c", 0, 0.8347, 0.25], ["S", "4a", 0, 0, 0], ["S", "4c", 0, 0.4234, 0.25], ["S", "8f", 0, 0.2606, 0.6135]], "relaxed_in": "r²SCAN", "before_relaxation": {"source": "a measured one from the Crystallography Open Database", "space_group": "Cmcm", "cell": {"a": 4.076, "b": 13.954, "c": 13.964}, "sites": [["Rb", "4c", 0, 0.1067, 0.25], ["Nd", "8f", 0, 0.3658, 0.0614], ["Cu", "4c", 0, 0.8352, 0.25], ["S", "4a", 0, 0, 0], ["S", "4c", 0, 0.4255, 0.25], ["S", "8f", 0, 0.2612, 0.6114]]}}, "notes_on_the_results": {"notes": ["Through its 6 S, Nd shares edges with 5 Nd and 2 Cu, and corners with 3 Nd (Nd–S–Nd 146 to 180°) and 1 Cu. Through its 4 S, Cu shares edges with 4 Nd, and corners with 2 Nd and 2 Cu (Cu–S–Cu 117°). That count leaves out Rb.", "The relaxed crystal is itself among the listed phases, one from the Materials Project, and the Materials Project or the COD lists a sample in its space group.", "No moments survive from a start with parallel spins.", "The band gap is indirect, from Γ to the zone-boundary point k = (0, 1, 0). The least direct gap lies at the zone-boundary point k = (0, 1, 0). Here k is in the reciprocal axes of the conventional cell."]}, "run_times": {"relaxation_and_ground_state": ["Our DFT code, r²SCAN single point, 2 runs (16 atoms): 20 s (96 k-points) and 21 s (24 k-points, spin-polarised) on 4 vCPUs (AMD EPYC).", "Our DFT code, r²SCAN relaxation (16 atoms, 24 k-points, 5 steps): 33 s on 4 vCPUs (AMD EPYC).", "Our DFT code, r²SCAN single point with band energies (16 atoms, 24 k-points, bands at 60 k-points): 10 s on 16 vCPUs (AMD EPYC).", "Our DFT code, r²SCAN single point with band energies (16 atoms, 24 k-points, bands at 10 k-points): 11 s on 4 vCPUs (AMD EPYC).", "Together these used 8.3 vCPU-minutes."]}}